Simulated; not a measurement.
{"film": "amorphous In–Ga–Zn oxide (In:Ga:Zn = 1:1:2)", "defect": "one added H", "method": "Plane-wave PAW DFT in VASP 6.6.1, with the potentials In_d, Ga_d_GW, Zn, O and H, at 450 eV, in a periodic amorphous cell of about 72 metal atoms, made self-consistent at the one k-point (¼, ¼, ¼). Each run begins with a rough one in PBEsol, which in a charged cell gives a BRMIX warning, as it starts from neutral atoms. Every run is a single point at a structure that r²SCAN relaxed in our DFT code, in a cell that a learned potential had quenched. A defect's structure is a minimum from a search about one site. It needn't be the lowest there, nor its charge the stable one. The cell has one defect for about 100 O, and a uniform background cancels any charge. Its O are matched to the perfect film's by the least movement, which also names any vacant site, and a distance from the defect is from the nearest of that site and its H. r²SCAN and LAK are meta-GGAs, and HSE06 is a screened hybrid. A shift is a core electron's binding energy, as XPS sees it, less its element's mean in the perfect cell. An initial-state shift has no hole, and is that of the depth of r²SCAN's 1s level, for the metals too. A shift with the hole comes from the cost in total energy of taking an electron from one atom's O 1s, In 3d, Ga 2p or Zn 2p shell and out of the cell, while the valence electrons relax, without spin, and the atoms and the other core electrons are held. That cost less the 1s level's depth is set against its mean over eight O, or two atoms of that metal, drawn at random from the perfect cell, and the difference is added to the initial-state shift. A defect's cell is aligned with the perfect one on the levels of the half of the atoms that lie furthest from the defect. The atoms described are any hydroxyl's O, the nearest metal to any H on metal and, where electrons are trapped, the nearby metal or pair of metals whose spheres gain most s electrons in r²SCAN. Beside an H, those must also match the metals that hold the electrons in our DFT code. If that leaves no O or no metal, the most changed one is added, which is that within 4 Å whose 1s level the defect moves most, up or down. In, Ga and Zn count as bonded to O within 2.65, 2.35 and 2.5 Å, and to H within 2.45, 2.2 and 2.25, and H to O within 1.3.", "film's_making": "The film is modelled by 8 cubic, periodic and stoichiometric cells of 162 atoms, with no surface and no hydrogen of their own. A learned potential cooled each from a melt, at 30 K/ps from 1,900 to 700 K, at no pressure. Most compositions were cooled more slowly, but those like this one then tend to crystallise. r²SCAN relaxed the cells to zero pressure, though a cube keeps a shear stress of about 1 GPa, and aged them: it put a vacancy (neutral, and +2) or a proton at each O, or a hydride beside each metal atom, relaxed, undid that and relaxed again, and kept any form that was over 0.04 eV lower with no O–O or metal–metal bond. A wider search can still find lower ones. A sputtered or ALD film isn't made so, and its structure may differ.", "known_errors": "An initial-state shift can have the wrong sign beside a defect: in our first 450 or so defects, r²SCAN's hole added 0.4 to 1.0 eV at a hydroxyl, and took 0.3 to 1.0 eV from a metal with trapped electrons, 0.2 ± 0.1 from a hydride's metal and 0.1 ± 0.2 from an O beside a vacancy. Beside a charged defect that was alone, with no free carriers, the shifts would be roughly 0.2 eV higher for each positive charge and lower for each negative one, which can be 100% of them, and that isn't added. The few drawn atoms leave the zero of the shifts with a hole unsure by about 0.04 eV, or 8% of a shift of 0.5 eV. In five defects' cells, a cutoff of 600 eV or four k-points moved r²SCAN's shifts by at most 0.01 eV, or 2% of their mean size. Between gases, such shifts were within about 5% of those of PySCF with all electrons, though each metal had only two or three gases. No larger cell was tried, and no second code has repeated a film.", "lab_check": "Against hydroxyls' measured O 1s shifts in eight crystalline hydroxides and oxyhydroxides, r²SCAN's were 14% (0.16 eV) off on average, mostly too small, which passes our bar of 25%. LAK's and HSE06's were 12% off. In amorphous InGaZnO₄, ZnGa₂O₄ and ZnAl₂O₄, seven separations of O 1s from a metal's line, less the same in that metal's own oxide, were 92% (0.23 eV) off in r²SCAN, which misses that bar, though the sources themselves scatter by 0.1 to 0.3 eV. The shifts of metal–metal bonds in GaSe and InSe had the right sign and were 33% too small, but are too few for a test. No shift at a vacancy or a hydride was checked.", "series": "XPS shifts: added H atoms in amorphous In–Ga–Zn oxide (In:Ga:Zn = 1:1:2)", "cell": {"name": "cell 1, site 81", "atoms_with_no_defect": "In18 Ga18 Zn36 O90", "side_Å": 12.81, "film's_density_g/cm³": 5.67}, "charge": "−1", "hydrogen_is": "a hydroxyl", "atoms_within_4_Å_of_the_defect_or_described_below,_by_their_numbers_in_this_cell,_xyz_in_Å": "H 162: 0.00 0.00 0.00; O 117: 0.87 -0.46 -0.12; O 138: -1.38 0.82 -0.21; Zn 54: -1.46 -0.48 -1.71; Zn 61: 2.10 0.89 0.51; Ga 23: 1.20 -1.65 1.45; Ga 34: -2.45 0.54 1.25; O 133: -0.50 -2.23 1.68; O 103: 1.57 0.03 2.41; O 157: 1.14 2.51 0.94; In 0: -0.73 2.90 -0.08; O 98: -1.32 0.47 2.78; O 89: -0.09 0.11 -3.13; O 130: -0.88 -2.39 -1.93; Ga 29: 1.44 1.10 -2.73; In 11: 0.32 1.78 2.75; Zn 53: 0.67 -3.13 -0.97; O 116: 0.57 2.65 -2.00; O 81: 2.24 -2.61 0.12; O 144: -3.18 -1.09 1.41; Zn 39: -1.93 -1.66 2.91; Zn 37: 3.58 0.60 -1.73", "about_this_form": ["Its H is bonded as at charge +1, and metals nearby trap the two further electrons. Except in Ga-rich films with no In, such forms nearly always lie over their site's form at +1 in HSE06, even with the Fermi level at the conduction edge."], "atoms": [{"line": "O 1s of atom 117", "is": "a hydroxyl's O", "neighbours_(and_how_many_O_each_metal_has)": "Zn at 1.93 Å (4 O), Ga at 1.99 Å (5 O); H at 0.991 Å", "from_the_defect_Å": 0.99, "in_the_perfect_film": "Ga at 1.83 Å (4 O), Zn at 1.89 Å (4 O), Zn at 1.95 Å (4 O)", "moved_from_there_Å": 1.75, "initial-state_shift_in_r²SCAN_eV": -0.04, "of_which_the_change_from_the_perfect_film_eV": 0.21, "shift_with_the_hole_eV": {"r²SCAN": 0.44, "LAK": 0.55, "HSE06": 0.43}}, {"line": "Zn 2p of atom 37", "is": "a metal with a share of the trapped electrons", "neighbours": "O at 1.93, 2.05 and 2.25 Å; nearest metal Ga at 2.41 Å", "from_the_defect_Å": 4.02, "in_the_perfect_film": "O at 1.91, 1.95, 1.95 and 2.23 Å; nearest metal Ga at 2.75 Å", "moved_from_there_Å": 0.32, "s_electrons_gained_in_r²SCAN": 0.11, "initial-state_shift_in_r²SCAN_eV": 1.05, "of_which_the_change_from_the_perfect_film_eV": 0.86, "shift_with_the_hole_eV": {"r²SCAN": 0.31, "LAK": 0.28, "HSE06": 0.26}}, {"line": "Ga 2p of atom 29", "is": "a metal with a share of the trapped electrons", "neighbours": "O at 1.86, 1.92 and 1.95 Å; nearest metal Zn at 2.41 Å", "from_the_defect_Å": 3.28, "in_the_perfect_film": "O at 1.81, 1.83, 1.85 and 1.87 Å; nearest metal Zn at 2.75 Å", "moved_from_there_Å": 0.26, "s_electrons_gained_in_r²SCAN": 0.09, "initial-state_shift_in_r²SCAN_eV": 0.07, "of_which_the_change_from_the_perfect_film_eV": 0.21, "shift_with_the_hole_eV": {"r²SCAN": -0.51, "LAK": -0.56, "HSE06": -0.56}}], "other_atoms_within_4_Å": {"columns": "the atom (and its neighbours), its distance from the defect in Å, its initial-state shift in r²SCAN, and the change in that from the perfect film, in eV", "rows": ["O 138 (InGaZn) 1.62 0.15 0.10", "Zn 54 (4 O) 2.30 -0.32 -0.01", "Zn 61 (4 O) 2.34 0.43 0.52", "Ga 23 (5 O, was 4 O) 2.50 -0.35 -0.34", "Ga 34 (4 O) 2.80 -0.01 0.06", "O 133 (InGaZn) 2.84 -0.73 -0.47", "O 103 (In2GaZn) 2.88 0.00 -0.54", "O 157 (In2Zn2) 2.91 0.20 0.00", "In 0 (6 O) 2.99 0.03 -0.02", "O 98 (InGaZn2) 3.11 0.12 -0.04", "O 89 (InGaZn2) 3.13 -0.01 -0.13", "O 130 (InZn3) 3.20 -0.27 -0.02", "In 11 (5 O) 3.29 0.14 -0.13", "Zn 53 (4 O) 3.34 -0.18 -0.04", "O 116 (In2GaZn) 3.37 0.14 -0.23", "O 81 (Ga2Zn2) 3.44 -0.32 -0.35", "O 144 (Ga2Zn) 3.65 -0.12 -0.05", "Zn 39 (5 O) 3.87 -0.27 -0.16"]}, "initial-state_shifts_in_r²SCAN_of_the_cell's_89_O_other_than_a_hydroxyl's": {"mean_change_from_the_perfect_film_of_the_10_within_4_Å_eV": -0.17, "greatest_eV": {"here": 0.72, "at_the_same_sites_in_the_perfect_film": 0.79}, "number_over_+0.8_eV": {"here": 0, "at_the_same_sites_in_the_perfect_film": 0}}, "rough_addition_to_the_shifts_beside_the_defect_if_it_were_alone,_with_no_background_or_free_carriers,_as_a_point_charge_in_the_film's_calculated_static_permittivity_eV": -0.23, "mean_seconds_for_one_hole_on_16_vCPUs,_with_the_last_two_starting_from_r²SCAN's_orbitals": {"the start in PBEsol": 266, "r²SCAN": 415, "LAK": 500, "HSE06": 2426}, "run_times": ["r²SCAN ground state, with core levels and field gradients, in VASP, 2 runs (162 to 163 atoms): 422 to 581 s each on 16 vCPUs (AMD EPYC).", "single points with a core hole in r²SCAN, then LAK, then HSE06, in VASP, 3 runs (163 atoms): 3,267 to 4,092 s each on 16 vCPUs (Intel Xeon).", "LAK ground state, with core levels and field gradients, in VASP (163 atoms): 698 s on 16 vCPUs (Intel Xeon).", "HSE06 ground state, with core levels and field gradients, in VASP (163 atoms): 3,605 s on 16 vCPUs (AMD EPYC)."]}